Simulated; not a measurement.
{"formula": "SrMg2S3", "space_group": "P-3m1", "property": "point defect", "of": {"defect": "Mg on Sr's site"}, "method": {"name": "DD-RSH-CAM supercell at one k-point, with the atoms held where r²SCAN left them after a search in PBEsol, and corrected for its size", "program": "VASP 6.6.1, with our DFT code for the band gap and the permittivities, and pydefect 0.10.1 for the correction"}, "notes": ["Charges from +2 to −2 were calculated, in a supercell of 54 atoms whose images lie 11.6 Å apart. There, at one mean-value k-point, away from Γ, VASP relaxed 17 defect structures with PBEsol, and then, with r²SCAN, the best at each charge that the defect held. A relaxation stops, often at its first step in the second functional, once it is predicted to gain under 4 meV more in the first or 8 meV in the second, and that gain is counted. One that runs out of steps may have up to 50 meV left. The size correction (after Kumagai and Oba) uses a static permittivity of 13.7 to 15.2 by axis.", "VASP then ran DD-RSH-CAM on four of the defect's structures and on the perfect cell, with the atoms held. Those are the states that were stable in r²SCAN or might become so, and the hybrid hasn't tested any other charge. The valence-band top is the perfect cell's highest level, moved by r²SCAN's step from its k-point to the true top, and the gap of 4.2 eV is DD-RSH-CAM's by our DFT code. DD-RSH-CAM's share of exact exchange falls from 100% at short range to 21% at long range, which is the inverse of the crystal's electronic permittivity, and is half way between at 0.4 Å.", "An electron that might trap itself beside it wasn't sought. This Mg has no valence electron left to give once the defect's charge is 0, so at +2 the further holes are on the host's atoms. Only the nearest neighbours are listed, so longer bonds may be left out.", "The remaining notes are on the crystal's structure and ground state.", "The gap in r²SCAN is typically 20 to 30% too narrow, by our tests."], "structure": {"cell": {"a": 3.875, "c": 9.542}, "sites": [["Sr", "1a", 0, 0, 0], ["Mg", "2d", "1/3", "2/3", 0.3461], ["S", "1b", 0, 0, 0.5], ["S", "2d", "1/3", "2/3", 0.8029]], "relaxed_in": "r²SCAN", "starting_structure": "a calculated one from the Open Quantum Materials Database"}, "values": {"host_band_gap_eV": 4.19, "stable_charges": [2, 0], "transition_levels": [{"charges": "+2/0", "above_valence_band_eV": 0.77, "below_conduction_band_eV": 3.42}]}, "ground_state": {"method": "r²SCAN", "program": "our DFT code", "energy_above_hull_meV_per_atom": 76, "magnetic_order": "none"}, "notes_on_the_results": {"notes": ["As the Fermi level rises through the gap, the defect's charge goes from +2 to 0. (+2/0) lies 0.77 eV above the valence-band top and 3.42 eV below the conduction-band bottom. It takes more than one electron at once (negative U), and there the charge +1 lies 0.35 eV higher. No negative state was found to be stable in the gap (though the crossing (0/−2) lies only 0.16 eV inside the conduction band).", "Counting from the valence-band top, the study from r²SCAN's energies, in HSE06's gap of 3.5 eV, has (+2/+1) at 0.25 eV; (+1/0) at 0.31 eV. That puts (+2/+1) 3.29 eV and (+1/0) 3.22 eV below HSE06's conduction-band bottom. That study's energy at a charge of +1 isn't plain r²SCAN's, whose self-interaction tends to spread a carrier. The trapped hole's energy is taken from its orbital, as calculated in the same structure without that carrier.", "At a charge of 0, it has 6 S at 2.75 Å, where Sr had 6 S at 2.92 Å. At a charge of +2, it has 5 S at 2.44 to 2.66 Å, where Sr had 6 S at 2.92 Å (of which 1 S is now 3.57 Å away), and lies 0.7 Å off the site, and 2 S atoms have moved 1.0 Å towards the defect's site, and two S have formed a bond of 2.13 Å.", "With self-interaction taken out, the study in r²SCAN traps a hole 0.31 eV from the valence-band top, at a charge of +1. Methods can differ by half an eV or more on such a carrier, even on one structure."], "on_the_method": {"known_error": "This sort of defect wasn't checked systematically, but donors' levels deeper than 0.1 eV were 0.4 eV from measured ones on average, and anion vacancies' 0.2 eV."}}, "run_times": {"this_property": ["Our DFT code, r²SCAN DFPT permittivity and Born charges with their ground state (6 atoms, 72 k-points, further k-points of its own for the field's response): 14 s on 4 vCPUs (Intel Xeon).", "Our DFT code, RPA@r²SCAN dielectric matrix at one q-point with its ground state (6 atoms, 4 k-points, 1,114 empty bands, 150 eV screening cutoff): 5 s on 16 vCPUs (Intel Xeon).", "Our DFT code, DD-RSH-CAM single point (6 atoms, 50 k-points): 10 s on 16 vCPUs (Intel Xeon).", "Our DFT code, DD-RSH-CAM's screened stand-in single point with band energies (6 atoms, 50 k-points, bands at 2 k-points): 8 s on 16 vCPUs (AMD EPYC).", "Our DFT code, r²SCAN single point (6 atoms, 72 k-points): 7 s on 4 vCPUs (Intel Xeon).", "Our DFT code, HSE06 single point with band energies (6 atoms, 50 k-points, bands at 2 k-points): 9 s on 16 vCPUs (AMD EPYC).", "Our DFT code, r²SCAN single point with band energies (6 atoms, 144 k-points, bands at 4 k-points): 8 s on 4 vCPUs (Intel Xeon).", "Our DFT code, r²SCAN DFPT Γ-point phonons, permittivity and Born charges with their ground state (6 atoms, 72 k-points, further k-points of its own for the field's response): 21 s on 4 vCPUs (Intel Xeon).", "pydefect, finite-size charge corrections, 21 runs: 2 to 4 s each on 4 vCPUs (AMD EPYC), summing to 54 s.", "Its runs, timed or not, include those on the perfect crystal, and the semilocal search for the defect's structures."]}}